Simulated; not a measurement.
{"formula": "Sr2V(BO3)2", "space_group": "R-3m", "property": "lattice thermal conductivity", "of": {"temperature_K": 300}, "method": {"name": "harmonic phonons by finite displacements in r²SCAN+U", "program": "Our DFT code for the forces and phonopy 4.13 for the interpolation, with our own scripts for the force constants and sums", "known_error": "In our tests of r²SCAN, 11 of 136 crystals with a measured structure had an imaginary mode, and in 7 crystals whose lowest mode was at 20i to 73i cm⁻¹, VASP's lay within 9 cm⁻¹ of it."}, "notes": ["Its magnetic state has less symmetry than its space group, as has any distortion that comes with it, which can split modes, and where it makes two kinds of one named point, the softer is listed.", "The remaining notes are on the crystal's structure and ground state.", "In our tests on oxides, the gap in r²SCAN with a U missed measured ones by 0.5 eV on average, and was about as often too wide as too narrow.", "r²SCAN+U can choose the wrong magnetic order, or give one to a crystal that really has none."], "caution": "Some of these results are doubtful; see the notes after them.", "values": {"conductivity_W_per_m_K": null}, "structure": {"cell": {"a": 5.206, "c": 16.4}, "sites": [["Sr", "6c", 0, 0, 0.219], ["V", "3a", 0, 0, 0], ["B", "6c", 0, 0, 0.4166], ["O", "18h", 0.1528, 0.8472, 0.5825]], "relaxed_in": "r²SCAN+U (U = 1 eV on V)", "starting_structure": "a calculated one from the Alexandria database"}, "ground_state": {"method": "r²SCAN+U", "program": "our DFT code", "energy_above_hull_meV_per_atom": 12, "magnetic_order": "antiferromagnetic"}, "notes_on_the_results": {"notes": ["No conductivity was calculated, since the Boltzmann equation needs every phonon to be real.", "There are imaginary modes at 1 of the 6 wavevectors that were calculated. The lowest calculated mode is 54i cm⁻¹ at Γ. It has 78% of its kinetic energy on O and 15% on Sr. O moves furthest. So the crystal would distort at 0 K, unless zero-point motion prevents it. Heat can make such a structure stable, which harmonic phonons can't show.", "The remaining notes are on the crystal's structure and ground state.", "The lowest calculated mixture of competing phases rests on the fitted energy of V, with which that metal's compounds are usually off by 0.1 eV for each of its atoms, and seldom by over 0.3. Alloys and other metal-rich compounds of V are left out in r²SCAN+U, and one of them might lower the mixture."]}, "run_times": {"this_property": ["Our DFT code, r²SCAN+U single point, 92 runs (spin-polarised): from 15 s (22 atoms, 96 k-points) to 64 s (44 atoms, 48 k-points) on 16 vCPUs, summing to 56 min.", "Our DFT code, PBEsol+U single point (22 atoms, 36 k-points, spin-polarised): 15 s on 4 vCPUs (Intel Xeon).", "Our DFT code, PBEsol+U single point (22 atoms, 150 k-points, spin-polarised): 13 s on 16 vCPUs (Intel Xeon).", "Our DFT code, PBEsol+U relaxation (22 atoms, 36 k-points, spin-polarised, 12 steps): 16 s on 16 vCPUs (Intel Xeon).", "Our DFT code, PBEsol+U single point with band energies, 2 runs (22 atoms, 150 k-points, spin-polarised): 10 s (bands at 26 k-points) and 16 s (bands at 99 k-points) on 16 vCPUs (AMD EPYC).", "Our DFT code, PBEsol+U DFPT permittivity and Born charges with their ground state (22 atoms, 60 k-points, further k-points of its own for the field's response, spin-polarised): 31 s on 16 vCPUs (AMD EPYC).", "phonopy, phonon spectrum and thermal properties from given force constants (11 atoms): 18 s on 4 vCPUs (Intel Xeon).", "phonopy, phonon density of states from given force constants (11 atoms): 9 s on 4 vCPUs (Intel Xeon).", "Together these used 15 vCPU-hours."]}}